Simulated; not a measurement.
{"formula": "YFe3", "space_group": "R-3m", "property": "relaxed structure and ground state", "method": {"name": "vdW-DF-cx", "program": "VASP 6.6.1", "in_general": "The crystal is relaxed with density functional theory in VASP, a plane-wave PAW code, using vdW-DF-cx, a nonlocal van der Waals functional, with spin. DFT starts from a learned potential's guess (PET-MAD or PET-OMat) where that lies near the starting structure, and from the starting structure too where the guess goes far. A few collinear magnetic orders are tried wherever a moment survives, and the relaxation keeps the starting symmetry unless such an order lowers it. All this is at 0 K, for perfectly ordered crystals, without zero-point energy, spin–orbit coupling or a Hubbard U. VASP gives the energies, forces and stresses, and our own optimiser moves the atoms and the cell, with the stress corrected for the finite cutoff.", "caveats": ["This functional's exchange is a GGA's, which makes a magnetic insulator's gap far too narrow, or closes it. In our test rev-vdW-DF2 gave NiCl₂ 1.0 eV, where HSE06 gave 4.2."]}, "notes": ["This functional's exchange is a GGA's, which makes a magnetic insulator's gap far too narrow, or closes it. In our test rev-vdW-DF2 gave NiCl₂ 1.0 eV, where HSE06 gave 4.2."], "values": {"volume_Å3_per_atom": 14.38, "density_g_per_cm3": 7.4, "formation_energy_eV_per_atom": -0.073, "band_gap_eV": 0.0, "magnetic_order": "ferromagnetic", "net_spin_moment_μB_per_formula_unit": 5.05, "largest_atomic_spin_moment_μB": 2.06}, "structure": {"cell": {"a": 5.004, "c": 23.873}, "sites": [["Y", "3a", 0, 0, 0], ["Y", "6c", 0, 0, 0.1421], ["Fe", "3b", 0, 0, 0.5], ["Fe", "6c", 0, 0, 0.3328], ["Fe", "18h", 0.1666, 0.8334, 0.4144]], "relaxed_in": "vdW-DF-cx", "starting_structure": "a calculated one from the Materials Project", "before_relaxation": {"space_group": "R-3m", "cell": {"a": 5.147, "c": 24.315}, "sites": [["Y", "3a", 0, 0, 0], ["Y", "6c", 0, 0, 0.142], ["Fe", "3b", 0, 0, 0.5], ["Fe", "6c", 0, 0, 0.3326], ["Fe", "18h", 0.166, 0.834, 0.4143]]}}, "notes_on_the_results": {"notes": ["Relaxed YFe₃: space group R-3m, 12 atoms in the primitive cell, 14.38 Å³ per atom, 7.40 g/cm³", "Neighbours: Y1 has 18 Fe (6 at 2.89 and 12 at 3.16 Å) and 2 Y at 3.39 Å. Y2 has 12 Fe (6 at 2.89, 3 at 2.95 and 3 at 3.00 Å) and 4 Y (3 at 3.12 and 1 at 3.39 Å). Fe1 has 6 Fe at 2.50 Å and 6 Y at 2.95 Å [icosahedron]. Fe2 has 9 Fe (3 at 2.40, 3 at 2.42 and 3 at 2.89 Å) and 3 Y at 2.89 Å. Fe3 has 7 Fe (1 at 2.40, 1 at 2.42 and 5 at 2.50 Å) and 5 Y (2 at 2.89, 1 at 3.00 and 2 at 3.16 Å) [icosahedron].", "Formation energy: −0.073 eV per atom, from hcp Y (space group P6_3/mmc) and ferromagnetic bcc Fe (space group Im-3m).", "Magnetism: ferromagnetic, with a net moment of 5.05 μB per formula unit (μ₀M = 1.024 T). The moments within atomic spheres, whose radii are about 0.4 of each atom's shortest bond and so grow with it, are Y1 −0.18, Y2 −0.25, Fe1 1.76, Fe2 2.06, Fe3 1.81 μB.", "This is the lowest state found from 16 collinear starts (two more did not converge). On the structure relaxed from parallel spins, rougher runs with fewer k-points give the states these energies in meV per Fe, by the share of pairs that are opposed: parallel, 0; none of Fe2–Fe3 at 2.40 Å, all at 2.42 Å and none of Fe1–Fe3 at 2.50 Å, +46; all of Fe2–Fe3 at 2.40 Å, none at 2.42 Å and none of Fe1–Fe3 at 2.50 Å, +58. With the full k-points, the best other state lies 50 meV per Fe higher. The list leaves out further states, from +76 up.", "Band gap (vdW-DF-cx): none, so it is a metal. The density of states at the Fermi level, averaged over about 0.1 eV, is 0.92 per eV per atom. Its spin polarisation is 8%, in favour of the majority spin."]}, "run_times": {"this_calculation": ["VASP, vdW-DF-cx single point, 16 runs (12 atoms): from 4.6 min (196 k-points, light settings) to 19 min (256 k-points, spin-polarised) on 16 vCPUs, summing to 2.7 h.", "VASP, vdW-DF-cx single point, 5 runs (24 atoms, spin-polarised): from 9.6 min to 2.5 h (both of those: 98 k-points, light settings) on 32 vCPUs, summing to 5.1 h.", "The learned potential PET-OMat, finite-difference Hessian to precondition DFT's relaxation, 4 runs: from 10 s (12 atoms) to 12 s (24 atoms) on 4 vCPUs, summing to 44 s.", "VASP, vdW-DF-cx relaxation, 3 runs (12 atoms, spin-polarised): from 1.7 h (256 k-points, 3 steps) to 2.3 h (108 k-points, 9 steps) on 16 vCPUs, summing to 6.1 h.", "VASP, vdW-DF-cx single point, with its SCF unconverged, 4 runs (12 atoms, 196 k-points, spin-polarised, light settings): 77 min to 2.2 h each on 16 vCPUs, summing to 6.8 h.", "VASP, check of an input that wasn't run, unfinished, 2 runs: 1 to 2 s each on 16 vCPUs (Intel Xeon).", "VASP, check of an input that wasn't run, unfinished: 3 s on 32 vCPUs (AMD EPYC).", "VASP, vdW-DF-cx relaxation, with its SCF unconverged, 2 runs (24 atoms, 100 k-points, spin-polarised): 3.7 to 5.2 h each on 32 vCPUs.", "VASP, vdW-DF-cx single point with band energies (12 atoms, 256 k-points, bands at 88 k-points, spin-polarised): 23 min on 16 vCPUs (Intel Xeon).", "Together these used 702 vCPU-hours."]}}